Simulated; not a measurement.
{"formula": "Bi2GeS4", "space_group": "R-3m", "property": "Raman spectrum", "method": {"name": "harmonic modes at Γ, from force constants by displacements in r²SCAN+rVV10, and Born charges and Raman tensors by perturbation theory in r²SCAN, with Placzek's formula for a powder's areas at 532 nm and 300 K, off resonance", "program": "The DFT code, with our own scripts for the modes, their symmetries and their areas", "known_error": "In our tests on 40 insulators, half of 110 measured Raman lines were met within 1.4%, and nine in ten within 7%; none of those crystals had an imaginary mode at Γ."}, "notes": ["Strongest means of largest area. Widths aren't calculated, and a narrow line may stand taller.", "Only a few kinds of bond are examined in naming a mode's motion, so it may also stretch others.", "Wavevectors q are in the reciprocal axes of the conventional cell.", "The vibrations are calculated without spin–orbit coupling, which can shift them with such heavy atoms.", "The remaining notes are on the crystal's structure and ground state.", "The ground state's two gaps alone don't show whether spin–orbit coupling has inverted the bands.", "Without spin–orbit coupling, the gap in r²SCAN+rVV10 of a compound of Pb, Bi or Po can be far wider than the real one, as it is in PbTe and Bi₂Te₃.", "With spin–orbit coupling a gap in r²SCAN+rVV10 is usually too narrow, unless the bands are inverted, so it needn't be nearer the real one than the gap without."], "caution": "Some of these results are doubtful; see the notes after them.", "values": {"lines_allowed_by_symmetry": 6, "strongest_line_cm-1": null, "strongest_line_percent_of_area": null, "strongest_line_efficiency_1e-9_per_cm_per_sr": null, "total_efficiency_1e-9_per_cm_per_sr": null, "lines": [{"frequency_cm-1": 33, "symmetry": "Eg", "area_percent_of_strongest": null, "kinetic_energy_and_motion": "Bi 92%"}, {"frequency_cm-1": 62, "symmetry": "A1g", "area_percent_of_strongest": null, "kinetic_energy_and_motion": "Bi 85%, S 15%"}, {"frequency_cm-1": 174, "symmetry": "Eg", "area_percent_of_strongest": null, "kinetic_energy_and_motion": "S 94%; stretches Bi–S"}, {"frequency_cm-1": 222, "symmetry": "Eg", "area_percent_of_strongest": null, "kinetic_energy_and_motion": "S 98%; stretches Bi–S"}, {"frequency_cm-1": 254, "symmetry": "A1g", "area_percent_of_strongest": null, "kinetic_energy_and_motion": "S 99%; stretches Bi–S"}, {"frequency_cm-1": 278, "symmetry": "A1g", "area_percent_of_strongest": null, "kinetic_energy_and_motion": "S 85%; stretches Bi–S"}], "optical_modes_by_where_symmetry_allows_them": {"Raman": "3A1g + 3Eg", "infrared": "3A2u + 3Eu"}, "mean_electronic_permittivity": 14.24}, "structure": {"cell": {"a": 3.959, "c": 37.547}, "sites": [["Bi", "6c", 0, 0, 0.4238], ["Ge", "3a", 0, 0, 0], ["S", "6c", 0, 0, 0.1294], ["S", "6c", 0, 0, 0.2936]], "relaxed_in": "r²SCAN+rVV10", "starting_structure": "a calculated one, made by putting other elements into a structure from the Materials Project or the Crystallography Open Database and relaxing it with the learned potential PET-OMat"}, "ground_state": {"method": "r²SCAN+rVV10", "program": "dft", "energy_above_hull_meV_per_atom": 68, "magnetic_order": "none"}, "notes_on_the_results": {"notes": ["Its lines under 50 cm⁻¹ aren't counted among the strongest, in the shares or in the efficiencies. They lie close to the laser's own line, and their areas go nearly as the inverse square of an unsure frequency. As calculated, and in percent of the strongest line above 50 cm⁻¹, the area is 58 at 33 cm⁻¹.", "By the unsettled areas, the line of largest area above 50 cm⁻¹, at 278 cm⁻¹ and of symmetry A1g, has an efficiency of 24541 × 10⁻⁹ per cm and steradian, and 34% of the area of all the lines above 50 cm⁻¹. Together, they have 71540 × 10⁻⁹ per cm and steradian.", "The line at 62 cm⁻¹ is 69% as strong as the strongest, so the calculation's error could make them change places.", "No strongest line or area counts as a value, since the structure is unstable as calculated.", "In the vibration at 278 cm⁻¹, with the largest move of an atom taken as 0.1 Å, the first-order changes of length include −0.03 to +0.06 Å for Bi–S (2.71 to 2.98 Å long, and changing most at 2.71).", "For the three strongest lines above 50 cm⁻¹ by the unsettled areas, the sites with at least 15% of the kinetic energy are: S1 (79%) in the A1g line at 278 cm⁻¹; Bi (85%) in the A1g line at 62 cm⁻¹; S1 (56%) and S2 (42%) in the Eg line at 222 cm⁻¹. An element's sites are numbered in the structure's order.", "With a least direct gap of only 0.96 eV in r²SCAN+rVV10, the Raman strengths are rough, and in our test a gap of 1.2 eV gave ZnO the wrong strongest line. They grow fast as a gap narrows, so any error in the gap shows in them, and a laser of 2.33 eV that is near the real gap, or above it, gives other strengths, by resonance.", "An imaginary frequency means that in r²SCAN+rVV10 the crystal would distort along that vibration. Moving the atoms along the vibration at 53i cm⁻¹ would lower the space group to Cm or C2, or further, depending on how its components are combined.", "An imaginary mode, Eu at 53i cm⁻¹, isn't Raman-active, and so isn't among the lines.", "Its harmonic spectrum, by frozen waves, has a mode of 73i cm⁻¹ at q = (1/2, 0, 1/2), so the crystal may distort at 0 K, and all of this is for the undistorted structure.", "The remaining notes are on the crystal's structure and ground state.", "Another structure of this formula, one built by analogy with a form of PbBi₂S₄, in space group Pnma, lies 9 meV per atom below the crystal."]}, "run_times": {"this_property": ["r²SCAN+rVV10 finite-difference Γ-point phonons with their ground state (7 atoms, 128 k-points): 13 s on 16 vCPUs (AMD EPYC).", "r²SCAN DFPT permittivity and Born charges with their ground state (7 atoms, 128 k-points, 1,024-point k-mesh for the density and further k-points of its own for the field's response): 3.9 min on 4 vCPUs (Intel Xeon 6975P-C).", "r²SCAN DFPT Raman tensors and χ⁽²⁾ with their ground state (7 atoms, 64 k-points, 1,024-point k-mesh for the density and further k-points of its own for the field's response): 8.6 min on 16 vCPUs (AMD EPYC).", "Together these used 2.6 vCPU-hours."]}}